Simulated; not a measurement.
{"what": "the O 1s, Ga 2p and Al 2p XPS lines at a defect", "defect": "a dangling bond on N, backed by two Ga and one Al", "passivant": "O in place of the N", "place": "1.3 Å into the Al₀.₂₅Ga₀.₇₅N from interface 2, the N face, (000-1), of Al₀.₂₅Ga₀.₇₅N under Al₂O₃", "stack": "Al₂O₃ on Al₀.₂₅Ga₀.₇₅N(0001)", "series": ["XPS lines: one dangling bond's passivants (at H167, a dangling bond on N, backed by two Ga and one Al) in a stack of Al₂O₃ on Al₀.₂₅Ga₀.₇₅N(0001), by the passivant", "XPS lines: O in place of the N on the dangling bonds in a stack of Al₂O₃ on Al₀.₂₅Ga₀.₇₅N(0001)", "XPS lines: O in place of the X (X is the site's own atom), at the dangling bond that H167 leaves in a stack of Al₂O₃ on Al₀.₂₅Ga₀.₇₅N(0001), and in stacks of the same bonding, by the channel's share of Al"], "model": "The clean cell has 285 atoms and is 11.5 × 11.5 Å in the plane. It repeats 13 Å of Al₀.₂₅Ga₀.₇₅N and 11 Å of amorphous Al₂O₃, with no vacuum. The cell is a periodic stack of 13 Å of Al₀.₂₅Ga₀.₇₅N(0001), at GaN's r²SCAN lattice in the plane, and 11 Å of amorphous Al₂O₃, of about 3.2 g/cm³. The alloy's Al atoms lie at random, while its band edges are those of an ordered crystal. The channel's two faces have 12 N–Al, 10 Ga–O, 4 Al–O, 3 N–H and 1 Ga–H bonds. The film has just enough oxygen to close every shell. The learned potentials NEP89 and PET-MAD melted the film and cooled it over about 110 ps, with restraints that kept the faces' chosen bonds, the layers and a small dipole, and hindered its crystallising. It was chosen from several such quenches for a clean gap and a weak field in the channel, in r²SCAN, as Al₂O₃ on GaN(0001), whose elements were then changed. r²SCAN made and undid 24 defects in it, to let it settle, and relaxed its atoms and its period. A real interface has many local structures, and this is only one model. The disorder of so small a cell leaves a built-in field of about 0.6 V/nm in the film, in HSE06, which shifts its levels with depth. The Al₂O₃ has partly ordered, following the crystal, with its O in five planes, so it is no true glass, though its band edges are taken as the glass's.", "method": "XPS binding energies by ΔSCF in VASP 6.6.1, with plane waves to 420 eV and PAW potentials, in the screened hybrid HSE06, the meta-GGA r²SCAN and the GGA PBEsol, each self-consistent. A binding energy is the total energy with one core electron taken from one atom, less the ground state's, with the atoms held. The valence electrons relax about the hole. The hole is spherical and has no spin, and the other core electrons are frozen, so there are no multiplets, spin–orbit splittings, satellites or widths. The structures were relaxed beforehand in our DFT code's HSE06. The runs have the one k-point (¼, ¼, ¼). The electron leaves the cell, and the hole's periodic images are removed by this study's own solution of Komsa and Pasquarello's model, with the layers' calculated optical permittivities. That leaves a lone hole at its nearest interface, with the thick layer on each side going on for ever, and with any layer of under 8.5 Å between them as it is. No layer has free carriers. The defect has the lowest form that a search found near its site, from starts that were built by rule or proposed by learned potentials. It's named as it was built, and its bonds show what it became. Only a few of the added and near atoms have a hole. Most near ones were picked for a bond to an added atom or for the largest change of their potential in our DFT code, so they aren't typical. Each charge has the spin that a search for lower electronic states found in our DFT code, and keeps it with the hole. Of the charges that stayed at the defect, those given are up to three that HSE06 has lowest as the Fermi level crosses the gap of Al₀.₂₅Ga₀.₇₅N, with the one at its top, and the neutral one of a bare O vacancy. None under −4 was tried, and those over +4 only for some impurities and added protons. The defect's own images are removed by that model too, with static permittivities, and its cell is lined up with the clean stack at the far atoms. The PAW files are Al_GW, Ga_d, H, N and O. VASP's warning from BRMIX comes once, as a charged cell's run starts from neutral atoms' densities, and is harmless there. Where mixing didn't settle, a run went on by direct minimisation, and any error from FEXCP is that first try's.", "known_errors": "Against measurements, this study's HSE06 values (r²SCAN's at metals) were off on average by 0.32 eV (28.4%) in 55 shifts of atoms at interfaces or defects (with the right sign in 50 of the 51 of 0.3 eV or more), 0.33 eV (12.1%) in 16 shifts between layers (with the right sign in 16 of the 16 of 0.3 eV or more) and 0.42 eV (42% of a typical shift of 1 eV) in 38 lines counted from another element's or from a metal's Fermi level. Our marks are 25% with nine right signs in ten for each of the first two groups, and 0.5 eV for the third. By those, the first misses. Without GeO₂'s values, whose miss led us to change Ge's PAW file, the first group was 0.29 eV (26.6%) off, and the first misses. 49 more measured values have no calculated one. A measured peak's assignment to a bonding is itself often inferred, and some were measured on another shell, as Ga's and Ge's 3d. Of the shifts in the first two groups, O's 12 were 0.50 eV (32.1%) off; Ga's 6 were 0.39 eV (55%) off, too small. As a test of the frozen core, HSE06's shifts between gas molecules were set against all-electron ΔSCF in PySCF: O 1s was, on average over 15 shifts, 0.02 eV (1%) off; Ga 2p was, on average over 2 shifts, 0.08 eV (5%) too large; Al 2p was, on average over 2 shifts, 0.15 eV (12%) off. In r²SCAN, a cell of twice the area moved six shifts in three clean stacks by up to 0.04 eV (4% of a shift of 1 eV), and a 4 × 4 mesh of k-points by up to 0.01. A shift between two layers includes this model's interface dipole. Its error can only be judged from the band offsets, which have the functional's own error too. In our DFT code's HSE06 its barrier for holes from Al₀.₂₅Ga₀.₇₅N into amorphous Al₂O₃, at its (0001) face, is 0.77 eV (77%) under the median of 2 laboratories' measurements. Over this study's defects the size checks average 0.02, 0.03 and 0.07 eV at charges 0, ±1 and ±2 (about 9, 3 and 6% of the initial-state changes), though far-reaching forms have none. At ±3 and ±4, where few have one, the correction for the defect's images averages 0.4 eV (25%). No higher charge has one, so those are the least sure. ", "conventions": "A shift is positive where the binding energy is higher, and counts from a layer's mean line in the clean stack: O 1s from that of the amorphous Al₂O₃ and Ga 2p and Al 2p from that of the Al₀.₂₅Ga₀.₇₅N. A mean line is that of the layer's regular inner atoms, with their mean initial state and the mean screening of up to three of them. A shift's initial-state part is that of the core's Kohn–Sham level in the ground state, and its final-state part is the rest, which comes from how the hole is screened. Each binding energy is calculated as a difference from the same line in a gas, and put on an absolute scale by the measured O 1s at 539.9 eV in H₂O (as given in Huang, J. Chem. Theory Comput., 20, 7990, 2024) and Al 2p at 79.33 eV in Al(C₅H₇O₂)₃ (as given in Schaaf, Lawrence Berkeley Laboratory preprint LBL-4176, 1975, on an old scale that is probably about 0.2 eV low). A shift uses no measured value. The valence edge of Al₀.₂₅Ga₀.₇₅N is its bulk's, at the layer's middle in the clean stack, in each functional's own bands, and a crystal's includes spin–orbit coupling. Its distance from this cell's last filled level is our DFT code's, with r²SCAN's for PBEsol. A measurement from the Fermi level is higher by that level's height over the edge. An IAO charge is an atom's charge in our DFT code's intrinsic atomic orbitals, in HSE06, without the hole. Atoms keep their numbers in the clean stack. A depth counts from the plane that divides two layers, which an interface's own atoms can lie on either side of. Interface 1 is the Ga face, (0001), of Al₀.₂₅Ga₀.₇₅N under Al₂O₃. Interface 2 is the N face, (000-1), of Al₀.₂₅Ga₀.₇₅N under Al₂O₃. Added atoms follow the last. A change is an atom's binding energy with the defect, less its own in the clean stack. Places in Å count from the defect's centre, with z across the layers.", "mean_lines_of_the_clean_stack": [{"line": "Al 2p", "layer": "Al₀.₂₅Ga₀.₇₅N", "inner_atoms": 11, "of_which_a_hole_counts_in_the_mean": 1, "shift_eV": "the zero", "Al 2p binding energy from the valence edge of Al₀.₂₅Ga₀.₇₅N, eV": {"HSE06": 71.44, "r²SCAN": 71.99, "PBEsol": 72.3}, "standard_deviation_of_their_initial_state_shifts_in_PBEsol_eV": 0.08, "slope_of_the_layer's_initial_state_shifts_along_z_in_PBEsol_eV_per_nm": -0.04, "part of the line that is screening by the other layers, in the continuum model, eV": 0.04}, {"line": "Ga 2p", "layer": "Al₀.₂₅Ga₀.₇₅N", "inner_atoms": 34, "of_which_a_hole_counts_in_the_mean": 1, "shift_eV": "the zero", "Ga 2p binding energy from the valence edge of Al₀.₂₅Ga₀.₇₅N, less that of gaseous GaCl₃ from the vacuum, eV": {"HSE06": -11.24, "r²SCAN": -10.66, "PBEsol": -10.32}, "standard_deviation_of_their_initial_state_shifts_in_PBEsol_eV": 0.05, "slope_of_the_layer's_initial_state_shifts_along_z_in_PBEsol_eV_per_nm": -0.04, "part of the line that is screening by the other layers, in the continuum model, eV": 0.03}, {"line": "Al 2p", "layer": "amorphous Al₂O₃", "inner_atoms": 27, "of_which_a_hole_counts_in_the_mean": 3, "shift_eV": {"HSE06": 1.28, "r²SCAN": 1.3, "PBEsol": 1.19}, "Al 2p binding energy from the valence edge of Al₀.₂₅Ga₀.₇₅N, eV": {"HSE06": 72.72, "r²SCAN": 73.29, "PBEsol": 73.49}, "standard_deviation_of_their_initial_state_shifts_in_PBEsol_eV": 0.39, "slope_of_the_layer's_initial_state_shifts_along_z_in_PBEsol_eV_per_nm": 0.51, "part of the line that is screening by the other layers, in the continuum model, eV": -0.08}, {"line": "O 1s", "layer": "amorphous Al₂O₃", "inner_atoms": 40, "of_which_a_hole_counts_in_the_mean": 3, "shift_eV": "the zero", "O 1s binding energy from the valence edge of Al₀.₂₅Ga₀.₇₅N, eV": {"HSE06": 528.96, "r²SCAN": 529.58, "PBEsol": 529.88}, "standard_deviation_of_their_initial_state_shifts_in_PBEsol_eV": 0.44, "slope_of_the_layer's_initial_state_shifts_along_z_in_PBEsol_eV_per_nm": 0.51, "part of the line that is screening by the other layers, in the continuum model, eV": -0.09}], "the_same_atoms_in_the_clean_stack": [{"atom": "Ga18", "place": "1.6 Å into the Al₀.₂₅Ga₀.₇₅N from interface 2", "bonds_angstrom": {"N13": 1.935, "N3": 1.938, "N33": 1.954, "N4": 1.969}, "iao_charge": 0.86, "Ga 2p shift, eV": {"HSE06": 0.1, "r²SCAN": 0.09, "PBEsol": 0.1}, "parts_of_PBEsol's_shift_eV": {"initial_state": 0.02, "final_state": 0.08}}, {"atom": "Al22", "place": "1.6 Å into the Al₀.₂₅Ga₀.₇₅N from interface 2", "bonds_angstrom": {"N8": 1.886, "N37": 1.889, "N4": 1.905, "N9": 1.91}, "iao_charge": 1.1, "Al 2p shift, eV": {"HSE06": 0.17, "r²SCAN": 0.17, "PBEsol": 0.16}, "parts_of_PBEsol's_shift_eV": {"initial_state": 0.06, "final_state": 0.1}}, {"atom": "O242", "place": "1.4 Å into the amorphous Al₂O₃ from interface 2", "bonds_angstrom": {"Al222": 1.747, "Al273": 1.835, "Al220": 1.849}, "bond_angles_degrees": [100, 113, 130], "iao_charge": -0.9, "O 1s shift, eV": {"HSE06": 0.23, "r²SCAN": 0.22, "PBEsol": 0.21}, "parts_of_PBEsol's_shift_eV": {"initial_state": 0.22, "final_state": -0.01}}], "with_the_defect": [{"charge": "0", "net_spin_moment_mu_B": 0, "Fermi levels at which our DFT code's HSE06 has it lowest of the charges that stayed at the defect, in eV over the valence edge of Al₀.₂₅Ga₀.₇₅N where that layer comes nearest, in a gap of 3.71 eV": [0.0, 3.71], "place": "1.2 Å into the Al₀.₂₅Ga₀.₇₅N from interface 2", "new_bonds_angstrom": {"Ga18–O286": 1.94, "Ga19–O286": 1.93, "Al22–O286": 1.82}, "atoms_with_a_hole": [{"atom": "O286", "which": "added", "place": "1.2 Å into the Al₀.₂₅Ga₀.₇₅N from interface 2", "bonds_angstrom": {"Al22": 1.815, "Ga19": 1.928, "Ga18": 1.94}, "bond_angles_degrees": [113, 117, 117], "iao_charge": -0.79, "O 1s shift, eV": {"HSE06": 0.11, "r²SCAN": 0.06, "PBEsol": 0.07}, "parts_of_PBEsol's_shift_eV": {"initial_state": 0.87, "final_state": -0.8}}, {"atom": "Ga18", "which": "bonded to the added O", "place": "1.6 Å into the Al₀.₂₅Ga₀.₇₅N from interface 2", "bonds_angstrom": {"N13": 1.927, "N3": 1.928, "O286": 1.94, "N33": 1.949}, "iao_charge": 0.92, "Ga 2p shift, eV": {"HSE06": 0.36, "r²SCAN": 0.33, "PBEsol": 0.32}, "parts_of_PBEsol's_shift_eV": {"initial_state": 0.14, "final_state": 0.18}, "change_eV": {"HSE06": 0.26, "r²SCAN": 0.24, "PBEsol": 0.23}, "parts_of_PBEsol's_change_eV": {"initial_state": 0.13, "final_state": 0.1}}, {"atom": "Al22", "which": "bonded to the added O", "place": "1.7 Å into the Al₀.₂₅Ga₀.₇₅N from interface 2", "bonds_angstrom": {"O286": 1.815, "N8": 1.886, "N37": 1.893, "N9": 1.912}, "iao_charge": 1.15, "Al 2p shift, eV": {"HSE06": 0.42, "r²SCAN": 0.41, "PBEsol": 0.39}, "parts_of_PBEsol's_shift_eV": {"initial_state": 0.24, "final_state": 0.15}, "change_eV": {"HSE06": 0.25, "r²SCAN": 0.24, "PBEsol": 0.23}, "parts_of_PBEsol's_change_eV": {"initial_state": 0.18, "final_state": 0.05}}, {"atom": "O242", "which": "3.3 Å from the defect's centre", "place": "1.4 Å into the amorphous Al₂O₃ from interface 2", "bonds_angstrom": {"Al222": 1.74, "Al273": 1.827, "Al220": 1.838}, "bond_angles_degrees": [100, 114, 130], "iao_charge": -0.9, "O 1s shift, eV": {"HSE06": 0.17, "r²SCAN": 0.16, "PBEsol": 0.14}, "parts_of_PBEsol's_shift_eV": {"initial_state": 0.1, "final_state": 0.04}, "change_eV": {"HSE06": -0.06, "r²SCAN": -0.06, "PBEsol": -0.07}, "parts_of_PBEsol's_change_eV": {"initial_state": -0.12, "final_state": 0.05}}], "near_atoms_angstrom": {"O286": [0.0, 0.0, 0.0], "Al22": [1.7, 0.48, 0.41], "Ga19": [-1.39, 1.27, 0.41], "Ga18": [-0.52, -1.83, 0.37], "N37": [1.66, 0.48, 2.3], "Al49": [-0.06, -0.04, 2.92], "N33": [-0.51, -1.79, 2.32], "N34": [-1.36, 1.23, 2.35], "N8": [2.94, -0.79, -0.24], "N9": [2.19, 2.23, -0.19], "N5": [-0.93, 2.99, -0.38], "N3": [0.78, -3.07, -0.33], "N13": [-2.26, -2.27, -0.33], "N14": [-3.17, 0.75, -0.12], "O264": [-2.09, -0.35, -2.51], "O242": [0.64, 1.97, -2.63], "O245": [1.64, -1.6, -2.8]}, "PBEsol's initial-state changes of the near atoms' lines, with no hole, eV": {"Al22 2p": 0.18, "Ga19 2p": 0.11, "Ga18 2p": 0.13, "N37 1s": -0.05, "Al49 2p": 0.02, "N33 1s": 0.0, "N34 1s": 0.0, "N8 1s": 0.06, "N9 1s": 0.06, "N5 1s": 0.1, "N3 1s": 0.1, "N13 1s": 0.1, "N14 1s": 0.09, "O264 1s": -0.11, "O242 1s": -0.12, "O245 1s": -0.07}}], "agreement_of_the_functionals_on_the_changes": {"margin": 0.1, "all methods": {"on_each_atom's_sign": {"agree": 2, "disagree": 0, "too_close_to_tell": 1}, "on_each_pair's_order": {"agree": 2, "disagree": 0, "too_close_to_tell": 1}}, "r²SCAN against HSE06": {"on_each_atom's_sign": {"agree": 2, "disagree": 0, "too_close_to_tell": 1}, "on_each_pair's_order": {"agree": 2, "disagree": 0, "too_close_to_tell": 1}, "mean_difference": -0.01, "mean_absolute_difference_as_percent_of_the_mean_size": 5.3, "mean_absolute_difference_in_changes_between_atoms_as_percent_of_their_mean_size": 6.3}, "PBEsol against HSE06": {"on_each_atom's_sign": {"agree": 2, "disagree": 0, "too_close_to_tell": 1}, "on_each_pair's_order": {"agree": 2, "disagree": 0, "too_close_to_tell": 1}, "mean_difference": -0.02, "mean_absolute_difference_as_percent_of_the_mean_size": 10.5, "mean_absolute_difference_in_changes_between_atoms_as_percent_of_their_mean_size": 6.2}}, "median minutes for one hole on 32 CPUs, with each functional starting from the last one's orbitals": {"PBEsol": 6.0, "r²SCAN": 6.0, "HSE06": 44.6}, "run_times": ["single points of the ground state in VASP, in PBEsol, then r²SCAN, then HSE06, 2 runs (284 to 285 atoms): 2,915 to 3,716 s each on 32 vCPUs (AMD EPYC).", "single points with a core hole in VASP, in PBEsol, then r²SCAN, then HSE06, 15 runs (284 to 285 atoms): 2,008 to 20,908 s each on 32 vCPUs (AMD EPYC, Intel Xeon)."]}